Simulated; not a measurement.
{"formula": "Sr5Ge2N6", "space_group": "C2/c", "property": "point defect", "of": {"defect": "Ge on N's site", "site": ["N", "8f", 0.2169, 0.0744, 0.4364]}, "method": {"name": "HSE06 supercell at one k-point, with the atoms held where r²SCAN left them after a search in PBEsol, and corrected for its size, with a higher spin's energy counted from its closed shell's by a second code", "program": "VASP 6.6.1, with our DFT code for the band gap and the permittivities, our DFT code for the energy of a higher spin against its closed shell, and pydefect 0.10.1 for the correction", "known_error": "This sort of defect wasn't checked systematically, but donors' levels deeper than 0.1 eV were 0.3 eV from measured ones on average, and anion vacancies' 0.5 eV. None of those checks against measurement had a state whose energy was counted from its closed shell's by a second code, as one is here."}, "notes": ["Only the nearest neighbours are listed, so longer bonds may be left out.", "The remaining notes are on the crystal's structure and ground state.", "The gap in r²SCAN is typically 20 to 30% too narrow, by our tests."], "caution": "Some of these results are doubtful; see the notes after them.", "values": {"host_band_gap_eV": 2.51, "stable_charges": null, "transition_levels": [{"charges": "+3/0", "above_valence_band_eV": null, "below_conduction_band_eV": null}, {"charges": "0/-1", "above_valence_band_eV": 1.56, "below_conduction_band_eV": 0.94}]}, "structure": {"cell": {"a": 10.381, "b": 6.556, "c": 13.561, "beta": 100.17}, "sites": [["Sr", "4e", 0, 0.1215, 0.25], ["Sr", "8f", 0.0581, 0.2344, 0.9968], ["Sr", "8f", 0.1553, 0.4122, 0.7155], ["Ge", "8f", 0.223, 0.3746, 0.4239], ["N", "8f", 0.0564, 0.4613, 0.373], ["N", "8f", 0.1484, 0.0435, 0.6483], ["N", "8f", 0.2169, 0.0744, 0.4364]], "relaxed_in": "r²SCAN", "starting_structure": "a calculated one from the Materials Project"}, "ground_state": {"method": "r²SCAN", "program": "our DFT code", "energy_above_hull_meV_per_atom": 0, "magnetic_order": "none"}, "notes_on_the_results": {"notes": ["Charges from +3 to −1 were calculated, in a supercell of 78 atoms whose images lie 10.4 Å apart. There, at one mean-value k-point, away from Γ, VASP relaxed 20 defect structures with PBEsol, and then, with r²SCAN, the best at each charge that the defect held. A relaxation stops, often at its first step in the second functional, once it is predicted to gain under 4 meV more in the first or 8 meV in the second, and that gain is counted. One that runs out of steps may have up to 50 meV left. The size correction (after Kumagai and Oba) uses a static permittivity of 17 to 37 by axis. Of three sites it is on the one that is lowest at a charge of −1, by 1.22 and 1.72 eV in PBEsol. Its other charges were started only there, and on another site its levels may differ.", "VASP then ran HSE06 on five of the defect's structures and on the perfect cell, with the atoms held. Those are the states that were stable in r²SCAN or might become so, and the hybrid hasn't tested any other charge. The valence-band top is the perfect cell's highest level, moved by r²SCAN's step from its k-point to the true top, and the gap of 2.5 eV is HSE06's by our DFT code.", "The level (0/−1) lies 1.56 eV above the valence-band top and 0.94 eV below the conduction-band bottom.", "At a charge of −1, it has 2 Ge at 2.41 to 2.47 Å and 5 Sr at 2.93 to 3.36 Å, where N had 2 Ge at 1.92 to 1.98 Å and 4 Sr at 2.64 to 3.24 Å, and lies 0.6 Å off the site. At a charge of 0, with one unpaired electron and 55% of the atoms' spin on one Ge, it has 2 Ge at 2.46 to 2.53 Å and 5 Sr at 2.95 to 3.38 Å, where N had 2 Ge at 1.92 to 1.98 Å and 4 Sr at 2.64 to 3.24 Å, and lies 0.6 Å off the site. At a charge of +3, it has 2 N at 2.00 to 2.05 Å, where N had 2 Ge at 1.92 to 1.98 Å and 2 Sr at 2.64 to 2.82 Å (of which 2 Sr are now 2.98 to 3.57 Å away and 2 Ge are now 2.81 Å away), and lies 1.7 Å off the site, and 2 Sr atoms have moved 0.9 to 1.0 Å away from the defect's site.", "Where a closed shell's last filled and first empty orbitals lay close in energy and were at least partly localised, our DFT code relaxed it in r²SCAN both without spin and as a triplet. For the charge of +1, where they lay 0.49 eV apart, the triplet was then relaxed in VASP too, and there it lies 0.02 eV higher than the closed shell. So the spin at +1 is unsure in r²SCAN. Our DFT code then ran HSE06 on both spins, each held at its own structure in r²SCAN. The higher spin's energy is VASP's for the closed shell plus our DFT code's difference, and its atoms' spins are our DFT code's, by Hirshfeld's partition. In HSE06 the triplet at +1 is 0.02 eV lower than the closed shell, and takes its place. That is too near for HSE06 to settle the spin. No state with opposed spins and no net moment was sought.", "The study in r²SCAN has these doubts, which the hybrid hasn't tested. A separate search, for the crystal's doping limits, found this defect lower, with a formation energy at the valence-band top of −0.92 eV at a charge of +7, −1.28 eV at +6, −0.89 eV at +5 and −0.30 eV at +4, though perhaps on another site. So a stable charge or a level may be missing or wrong here.", "HSE06 often makes so wide a gap too narrow, by a few tenths of an eV or, in the widest, by over 2 eV, so levels may lie further from one edge or both than is given, and one just inside the true gap may be missed.", "With two or more holes, this defect may have a lower structure than the search found, since the atoms around it can then bond or move in more ways than were tried. So the values that this is likeliest to change aren't given, and the others are for the structures that were found."]}, "run_times": {"this_property": ["Our DFT code, r²SCAN single point (26 atoms, 24 k-points): 23 s on 4 vCPUs (AMD EPYC).", "Our DFT code, HSE06 single point with band energies (26 atoms, 30 k-points, bands at 3 k-points): 4.0 min on 16 vCPUs (AMD EPYC).", "Our DFT code, r²SCAN single point with band energies (26 atoms, 50 k-points, bands at 4 k-points): 26 s on 16 vCPUs (Intel Xeon).", "Our DFT code, r²SCAN DFPT Γ-point phonons, permittivity and Born charges with their ground state (26 atoms, 32 k-points, further k-points of its own for the field's response): 2.4 min on 16 vCPUs (AMD EPYC).", "Our DFT code, r²SCAN DFPT Γ-point phonons with their ground state (26 atoms, 147 k-points): 4.1 min on 16 vCPUs (AMD EPYC).", "pydefect, finite-size charge corrections, 30 runs: 2 to 4 s each on 4 vCPUs, summing to 79 s.", "Our DFT code, r²SCAN relaxation of a supercell's atoms, to compare its spins, 2 runs (78 atoms, 1 k-point): 1.7 min (3 steps) and 5.1 min (spin-polarised, 6 steps) on 4 vCPUs (Intel Xeon).", "Our DFT code, HSE06 single point of a supercell, to compare its spins, 2 runs (78 atoms, 1 k-point): 8.5 min (spin-polarised) and 9.6 min on 4 vCPUs (Intel Xeon).", "Its runs, timed or not, include those on the perfect crystal, and the semilocal search for the defect's structures."]}}